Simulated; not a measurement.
{"subject": "Diffusion of one Al adatom on Rh(111) under 1.5% of biaxial tension", "series": ["Adatoms on Rh(111) under 1.5% of biaxial tension, in which the adatom changes", "Al adatoms on Rh(111), under strain, in which the biaxial strain changes"], "substrate": "The cell has Rh₆₄ and one adatom, in 10.85 × 10.85 Å at 60°, and is 22.1 Å high. It was cut from the fcc crystal (a = 3.780 Å in PBEsol), with close-packed rows along x, and its lowest 32 atoms are held. The clean slab was relaxed in each semilocal method, also from one random shake, which found nothing lower by over 0.02 eV. No other reconstruction was tried, whatever the real face does.", "method": {"PBEsol": "Plane-wave PAW in the DFT code, with a cutoff of 420 eV (the middle of a smooth one), 3 × 3 k-points centred on Γ, Gaussian smearing of 0.15 eV extrapolated to zero, and a dipole correction. Sites and saddles were run without spin, unless a test of each found a lower magnetic state. Each site and saddle is converged to 0.03 eV/Å on DFT's own forces, and each saddle's DFT curvature along its path is negative or nearly zero, unless a doubt says otherwise. Forces had an SCF tolerance of 1e-6 eV an atom, which is looser than the default. Each energy had the default, and the program's search for lower electronic states. In a magnetic slab that search keeps the order of the slab's moments.", "r²SCAN+rVV10": "Converged in the same way at its own lattice constant (+0.2%), with a cutoff of 450 eV. Its points began at PBEsol's, and it had no search of its own for other sites or paths.", "RPBE": "Converged in the same way at its own lattice constant (+1.9%), with a cutoff of 420 eV. Its points began at PBEsol's, and it had no search of its own for other sites or paths.", "search": "The learned potential PET-MAD-S v1.6.0, corrected to this case's 10 PBEsol points, proposed the structures. From 6 unlike places it found 2 sites and traced 2 paths between sites, and 4 exchanges with one surface atom, of which DFT followed the lowest if it came within about 0.6 eV of the hops. Every energy here is DFT's, but which sites a saddle joins, and the stability of each point in other directions, rest on that corrected potential. An exchange that DFT didn't follow can still end far below the adatom's lowest site.", "left_out": "The energies have no zero-point or thermal part, and no spin–orbit coupling. The cell is neutral, and the surface has no defects but those named."}, "known_errors": ["No measurement on a strained, capped, alloyed or partly covered metal was compared. Against 87 measured barriers on flat faces, mostly of metals, r²SCAN+rVV10's median error is 26% (0.08 eV), more often too high than too low, which misses our mark of 20%. Between cases that share an adatom or a substrate and differ by over 0.1 eV, it has the right order in 169 of 186 pairs, with a mean error of 47% of the mean difference. The measurements have errors too, and those of different laboratories sometimes differ severalfold. On the 67 that all three have, the median errors are 25% in r²SCAN+rVV10, 26% in PBEsol and 19% in RPBE.", "Against 26 measured adsorption energies of metal atoms, nearly all on metals, r²SCAN+rVV10's median error is 26% (0.53 eV; always guessing the measured median gives 15%), and it binds too strongly in 21. That misses our mark of 10%.", "A harder search from other starts, begun on another potential, was made for 24 random cases of this sort. It changed none of 31 barriers by over 0.03 eV, and 2 more had a value in only one of the searches. Rearranged structures are only met by chance, and it met one over 0.1 eV below the usual search's lowest in 1 of those cases. In one its lowest site was 1.6 eV (20%) higher.", "In 15 random cases on flat metals, two more layers with a finer k-mesh and more vacuum changed barriers by a mean of 0.01 eV (2% of their mean size) and at most 0.03 eV, and adsorption energies by a mean of 0.04 eV (1% or less of their mean size) and at most 0.14 eV. In 1 case the larger cell gave no barrier. In one more the two cells' lowest sites were unlike structures, 2.8 eV apart.", "In 11 random cases on flat metals, a wider cell changed barriers by a mean of 0.01 eV (3% of their mean size) and at most 0.07 eV, and adsorption energies by a mean of 0.04 eV (1% of their mean size) and at most 0.11 eV. In one more the two cells' lowest sites were unlike structures, 1.1 eV apart."], "meanings": "An adsorption energy is from the clean slab and the free atom, and is negative where the atom binds. A barrier for hopping is the highest saddle on the lowest route that was found from the adatom's lowest site to a copy of it, less that site's energy. A structure counts as rearranged, and not as a site, if an atom of the slab has left its place, or if the adatom lies over 2 Å below where it would touch the slab from above (by covalent radii).", "doubts": ["Some of these results are doubtful; see the notes after them."], "energies_eV": {"barrier for hopping, in the easiest direction": {"PBEsol": 0.228, "r²SCAN+rVV10": 0.231, "RPBE": 0.207}, "adsorption energy": {"PBEsol": -4.855, "r²SCAN+rVV10": -4.842, "RPBE": -4.041}}, "agreement_between_methods": ["The barrier for hopping spans 0.024 eV among these 3 methods, or 11% of their mean size.", "The adsorption energy spans 0.814 eV among these 3 methods, or 18% of their mean size.", "They agree on the sign of each energy that more than one of them gives."], "rates_per_second": {"about": "At 25, 100, 250 and 400 °C, for crossing one copy of that saddle from the site that its barrier counts from, by transition-state theory with no tunnelling or recrossing. Every method takes PBEsol's prefactors, which treat the adatom alone, on a held slab, as a quantum harmonic oscillator. The prefactors haven't been checked against measurements, and an error of 0.1 eV in a barrier changes a rate 49-fold at 25 °C and 5.6-fold at 400 °C.", "hopping, in the easiest direction": {"prefactor": "4.4e12, 4.3e12, 4.3e12, 4.3e12 (from vibrations of 5.5, 5.5 and 9.4 THz at the site, and 7.0 and 9.4 THz across the saddle)", "PBEsol": "6.1e8, 3.6e9, 2.8e10, 8.5e10", "r²SCAN+rVV10": "5.4e8, 3.3e9, 2.6e10, 8.0e10", "RPBE": "1.4e9, 6.9e9, 4.4e10, 1.2e11", "fastest_over_slowest": "2.5, 2.1, 1.7, 1.5"}}, "routes_in_PBEsol": {"barrier for hopping, in the easiest direction": "Routes of this height span the whole plane. On the corrected potential one of them has 2 moves, of 1.6 and 1.6 Å, and advances by (-1.4, 2.4) Å."}, "sites_and_saddles_in_PBEsol": {"lowest site": {"place": "an hcp hollow (above an atom of the second layer)", "nearest_neighbours_A": "2 Rh at 2.39, 1 Rh at 2.40", "height_over_the_clean_slab's_outermost_atom_A": 1.75, "most_displaced_atom_of_the_slab": "Rh, by 0.11 Å", "adatom's_Bader_charge_e": 1.25, "adatom's_Hirshfeld_moment_muB": 0.0, "change_in_the_work_function_eV": -0.39, "atoms_around_the_adatom_A": "Al 0.00 0.00 0.00; Rh 0.00 -1.67 -1.72; Rh -1.44 0.83 -1.72; Rh 1.44 0.83 -1.72; Rh 2.73 -1.57 -1.74; Rh -2.73 -1.57 -1.74; Rh 0.00 3.15 -1.74; Rh 0.00 0.00 -3.86"}, "saddle of the hop": {"energy_over_the_lowest_site_eV": 0.228, "place": "a bridge", "nearest_neighbours_A": "2 Rh at 2.33", "height_over_the_clean_slab's_outermost_atom_A": 1.82, "most_displaced_atom_of_the_slab": "Rh, by 0.12 Å", "adatom's_Bader_charge_e": 1.15, "adatom's_Hirshfeld_moment_muB": 0.0, "change_in_the_work_function_eV": -0.41, "adatom's_rough_share_of_the_motion_along_the_path": 0.96, "atoms_around_the_adatom_A": "Al 0.00 0.00 0.00; Rh -0.82 -1.23 -1.81; Rh 0.66 1.32 -1.81; Rh 1.92 -1.11 -1.76; Rh -2.12 1.22 -1.77; Rh 0.59 -3.49 -1.81; Rh 3.32 1.23 -1.81; Rh -0.77 0.44 -3.94; Rh -3.50 -1.13 -1.82; Rh -0.77 3.60 -1.82"}, "other site 1": {"energy_over_the_lowest_site_eV": 0.118, "place": "an fcc hollow (above no atom of the second layer)", "nearest_neighbours_A": "3 Rh at 2.41", "height_over_the_clean_slab's_outermost_atom_A": 1.82, "most_displaced_atom_of_the_slab": "Rh, by 0.07 Å", "adatom's_Bader_charge_e": 1.22, "adatom's_Hirshfeld_moment_muB": 0.0, "change_in_the_work_function_eV": -0.41, "atoms_around_the_adatom_A": "Al 0.00 0.00 0.00; Rh -1.41 -0.81 -1.77; Rh 0.00 1.62 -1.77; Rh 1.41 -0.81 -1.77; Rh -2.73 1.57 -1.80; Rh 2.73 1.57 -1.80; Rh 0.00 -3.15 -1.80"}}, "clean_surface": {"work_function_eV": {"PBEsol": 5.25, "r²SCAN+rVV10": 5.15, "RPBE": 4.92}, "top_layer's_d_band_centre_from_the_Fermi_level_eV": {"PBEsol": {"Rh": -1.77}}, "largest_Hirshfeld_moment_of_an_atom_muB": {"PBEsol": 0.0, "r²SCAN+rVV10": 0.61, "RPBE": 0.0}}, "free_atom": {"moment_muB": {"PBEsol": 1.0, "r²SCAN+rVV10": 1.0, "RPBE": 1.0}}, "notes_on_the_results": {"doubts": ["The clean slab is magnetic in r²SCAN+rVV10 (up to 0.61 μB on an atom), but not in PBEsol and RPBE. That magnetism may be an error of the functional, which its values then carry."]}, "run_times": ["r²SCAN+rVV10 relaxation of a bulk metal in the DFT code (1 atoms): 9 s on 8 vCPUs (AMD EPYC).", "r²SCAN+rVV10 relaxation of a clean slab (64 atoms): 1,048 s on 16 vCPUs (AMD EPYC).", "PBEsol relaxation of a bulk metal in the DFT code (1 atoms): 8 s on 8 vCPUs (AMD EPYC).", "PBEsol relaxation of a clean slab, 2 runs (64 atoms): 45 to 231 s each on 16 vCPUs (AMD EPYC).", "search for sites and paths on the learned potential PET-MAD-S v1.6.0 (65 atoms): 164 s on 8 vCPUs (AMD EPYC).", "PBEsol single points that steer the search in the DFT code (65 atoms): 16 s on one H100.", "search for sites and paths on the learned potential PET-MAD-S v1.6.0, corrected to the DFT points so far, 2 runs (65 atoms): 160 to 233 s each on 8 vCPUs (AMD EPYC).", "PBEsol points that settle a minimum, and its search for lower states, in the DFT code, 2 runs (65 atoms): 32 to 38 s each on one H100.", "PBEsol points that settle a saddle, and its search for lower states, in the DFT code (65 atoms): 32 s on one H100.", "PBEsol single point of a clean slab, with the search for lower states, in the DFT code (64 atoms): 349 s on 16 vCPUs (AMD EPYC).", "PBEsol states of a free atom in the DFT code (1 atoms): 65 s on 8 vCPUs (AMD EPYC).", "PBEsol single points for the adatom's vibrations in the DFT code, 2 runs (65 atoms): 17 to 20 s each on one H100.", "r²SCAN+rVV10 single point of a clean slab, with the search for lower states, in the DFT code (64 atoms): 357 s on 16 vCPUs (AMD EPYC).", "r²SCAN+rVV10 states of a free atom in the DFT code (1 atoms): 222 s on 8 vCPUs (AMD EPYC).", "r²SCAN+rVV10 points that settle a minimum, and its search for lower states, in the DFT code, 2 runs (65 atoms): 32 to 39 s each on one H100.", "r²SCAN+rVV10 points that settle a saddle, and its search for lower states, in the DFT code (65 atoms): 60 s on one H100.", "RPBE relaxation of a bulk metal in the DFT code (1 atoms): 8 s on 8 vCPUs (AMD EPYC).", "RPBE relaxation of a clean slab, 2 runs (64 atoms): 99 to 370 s each on 16 vCPUs (AMD EPYC, Intel Xeon).", "RPBE single point of a clean slab, with the search for lower states, in the DFT code (64 atoms): 243 s on 16 vCPUs (AMD EPYC).", "RPBE states of a free atom in the DFT code (1 atoms): 41 s on 8 vCPUs (AMD EPYC).", "RPBE points that settle a minimum, and its search for lower states, in the DFT code, 2 runs (65 atoms): 30 to 41 s each on one H100.", "RPBE points that settle a saddle, and its search for lower states, in the DFT code (65 atoms): 37 s on one H100."]}